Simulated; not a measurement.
{"formula": "Mg6AuZn2", "space_group": "P-3m1", "property": "optical response and colour of a metal", "method": {"name": "r²SCAN", "program": "dft", "known_error": "In our tests on 21 metals, its reflectance near 633 nm missed the measured one by 4 percentage points in the median, but by 19 to 28 in copper, TiN and AuAl₂, and in an earlier test by 38 in VN."}, "notes": ["The spectrum is that of independent particles, without local fields or spin–orbit coupling. The free electrons' damping isn't calculated, but taken as 0.1 eV. The transitions between bands are smeared by 0.1 eV, and their lifetimes, which would smooth peaks and dips, are left out.", "A reflectance is a flat surface's at normal incidence, and the colour is that of its mirror reflection in daylight. They and ε are means over polarisations. The film is free-standing and has that mean ε, and the sunlight is AM1.5G. The sphere is far smaller than the wavelength, and a value for a range is a mean over photon energy.", "The lowest plasmon is taken as the first energy at which ε₁ rises through zero with an ε₂ under 2, or under 5 if that zero is sharp. The strongest peak of energy loss can lie far higher. Over 8 eV ε₁ often grazes zero, so the plasmon can be many eV wide, and another zero could have counted. Its energy hasn't been tested against measurement."], "values": {"unscreened_plasma_energy_of_free_electrons_eV": 6.7, "least_unscreened_plasma_energy_over_polarisations_eV": 6.02, "polarisation_of_plasmon_and_onset": "across c", "lowest_plasmon_eV": 11.35, "interband_onset_eV": null, "reflectance_percent": {"450 nm": 84, "550 nm": 83, "633 nm": 86, "650 nm": 86}, "permittivity_at_633_nm": {"ε1": -29, "ε2": 14}, "interband_ε2": {"0.5 eV": 121, "0.75 eV": 84, "1 eV": 80, "1.25 eV": 49, "1.5 eV": 29, "2 eV": 13, "3 eV": 5.4, "5 eV": 1.3}, "plasmonic_quality_−ε1/ε2_at_633_nm": 2.0, "colour_CIELAB": {"L*": 93, "a*": 2, "b*": 0, "C*": 2}, "sunlight_absorbed_by_an_opaque_piece_percent": 15, "daylight_through_a_10_nm_film_percent": 20, "width_of_hyperbolic_range_eV": 0.0, "absorption_of_a_small_sphere_in_water_um2_per_um3": {"400 to 700 nm": 7.4, "700 to 1350 nm": 1.5}, "mean_interband_ε2_from_800_to_2500_nm": 69}, "structure": {"cell": {"a": 4.742, "c": 8.756}, "sites": [["Mg", "2c", 0, 0, 0.3086], ["Mg", "2d", "1/3", "2/3", 0.0917], ["Mg", "2d", "1/3", "2/3", 0.4423], ["Au", "1a", 0, 0, 0], ["Zn", "2d", "1/3", "2/3", 0.7582]], "relaxed_in": "r²SCAN", "starting_structure": "a calculated one from the Alexandria database"}, "ground_state": {"method": "r²SCAN", "program": "dft", "energy_above_hull_meV_per_atom": 92, "magnetic_order": "none"}, "notes_on_the_results": {"notes": ["The free electrons' plasma energy is 6.70 eV (7.0 across c and 6.0 along c). The plasmon is given for light polarised across c, where the crystal conducts best. With the transitions between bands, the lowest plasmon lies at 11.35 eV, where that polarisation's ε₁ rises through zero and ε₂, with the free electrons' part, is 0.50.", "For light polarised across c, the ε₂ of the transitions between bands is already over 1 at 0.3 eV, the lowest energy that is looked at, so no onset is given. A clear window, in which it stays under 1 just above the plasmon, is looked for only where the plasmon lies under 5 eV.", "The absorption of a small sphere of it in water has no strong, clear peak between 0.5 and 5 eV, but rises to 350 μm² per μm³ by 5 eV. The sphere's plasmon needs ε₁ near −3.5 and a small ε₂."]}, "run_times": {"this_property": ["r²SCAN single point with independent-particle optics (9 atoms, 405 k-points, 103 bands, k·p interpolation between the k-points): 2.0 min on 4 vCPUs (Intel Xeon)."]}}